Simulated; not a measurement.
{"formula": "C23H15NO", "space_group": "P-1", "property": "band gap", "method": {"name": "HSE06, without phonons or spin–orbit coupling, but for the values that name the coupling", "program": "dft", "known_error": ""}, "notes": ["Coordinates of k are in the reciprocal axes of the conventional cell."], "values": {"band_gap_eV": 1.94, "gap_type": "indirect", "valence_top_at": "zone-boundary point k = (0.5, 0, −0.5)", "conduction_bottom_at": "zone-boundary point k = (0.5, −0.5, 0)", "least_direct_gap_eV": 2.03, "least_direct_gap_at": "zone-boundary point k = (0.5, −0.5, 0)", "band_gap_with_spin_orbit_eV": 1.94}, "structure": {"cell": {"a": 9.085, "b": 9.684, "c": 9.92, "alpha": 111.68, "beta": 90.71, "gamma": 113.04}, "sites": [["C", "2i", 0.0021, 0.215, 0.108], ["C", "2i", 0.0605, 0.1451, 0.86], ["C", "2i", 0.0915, 0.3442, 0.6816], ["C", "2i", 0.1048, 0.9293, 0.1943], ["C", "2i", 0.1166, 0.4391, 0.5993], ["C", "2i", 0.117, 0.217, 0.0142], ["C", "2i", 0.1624, 0.8575, 0.9485], ["C", "2i", 0.1558, 0.9852, 0.6377], ["C", "2i", 0.179, 0.1517, 0.7575], ["C", "2i", 0.1835, 0.2573, 0.6708], ["C", "2i", 0.2189, 0.933, 0.1013], ["C", "2i", 0.2288, 0.4423, 0.5052], ["C", "2i", 0.2688, -0.0064, 0.5535], ["C", "2i", 0.2997, 0.2634, 0.5797], ["C", "2i", 0.3203, 0.3523, 0.4941], ["C", "2i", 0.3236, 0.6162, 0.021], ["C", "2i", 0.3519, 0.2307, 0.8385], ["C", "2i", 0.3614, 0.6773, 0.1824], ["C", "2i", 0.3964, 0.0182, 0.1664], ["C", "2i", 0.3895, 0.2939, 0.9961], ["C", "2i", 0.3967, 0.1682, 0.5899], ["C", "2i", 0.4404, 0.6299, 0.9373], ["C", "2i", 0.4668, 0.2416, 0.7528], ["H", "2i", 0.0003, 0.3401, 0.7512], ["H", "2i", 0.0479, 0.2724, 0.2258], ["H", "2i", 0.0463, 0.5095, 0.6098], ["H", "2i", 0.0518, 0.8745, 0.6267], ["H", "2i", 0.1463, 0.9851, 0.3129], ["H", "2i", 0.1956, 0.558, 0.9721], ["H", "2i", 0.2487, 0.8563, 0.8737], ["H", "2i", 0.2464, 0.5143, 0.4398], ["H", "2i", 0.2703, 0.8885, 0.463], ["H", "2i", 0.4073, 0.3539, 0.4202], ["H", "2i", 0.4178, 0.0115, 0.2718], ["H", "2i", 0.4104, 0.5819, 0.818], ["H", "2i", 0.4442, 0.1484, 0.1871], ["H", "2i", 0.4661, 0.9648, 0.0931], ["H", "2i", 0.4901, 0.1767, 0.5217], ["O", "2i", 0.253, 0.661, 0.2576], ["N", "2i", 0.2785, 0.2879, 0.0799]], "relaxed_in": "r²SCAN+rVV10", "starting_structure": "a measured one from the Crystallography Open Database"}, "ground_state": {"method": "r²SCAN+rVV10", "program": "dft", "energy_above_hull_meV_per_atom": 223, "band_gap_eV": 1.38, "magnetic_order": "none"}, "notes_on_the_results": {"notes": ["Spin–orbit coupling doesn't change the gap in r²SCAN on this structure, and so is taken not to change HSE06's.", "The remaining notes are on the crystal's structure and ground state.", "Its volume ends 6% smaller than in the measured structure from which it began. The calculation leaves out thermal and zero-point expansion."]}, "run_times": {"this_property": ["HSE06 single point with band energies (80 atoms, 12 k-points, bands at 7 k-points): 47 s on 32 vCPUs (Intel Xeon).", "r²SCAN single point, 2 runs (80 atoms): 11 s (18 k-points) and 92 s (4×4×4 k-mesh) on 16 vCPUs.", "r²SCAN single point with band energies, 3 runs (80 atoms, 18 k-points): from 33 s (bands at 30 k-points) to 98 s (bands at 68 k-points) on 16 vCPUs (Intel Xeon), summing to 2.8 min.", "r²SCAN+SOC single point with band energies (80 atoms, 18 k-points, with a search for the band edges over many further k-points): 36 s on 16 vCPUs (AMD EPYC).", "Together these used 1.8 vCPU-hours.", "Of these, the runs added for a study of the band edges with spin–orbit coupling (methods run: r²SCAN, r²SCAN+SOC) used 81 vCPU-minutes.", "A calculation may also rest on runs that weren't added for it."]}}